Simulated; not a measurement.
{"formula": "Ti4MoMn5", "space_group": "P4/mmm", "property": "magnetic ground state among collinear orders", "method": {"name": "r²SCAN", "program": "dft", "known_error": "On metals of V to Ni other than oxides and halides in our tests, it told rightly whether a magnet has a net moment or is an antiferromagnet in 82 of 96, made strong magnets' net moments 14% too large on average, and gave moments to 13 of 22 that have no magnetic order. Its competing phases and elements may have used any of our builds. Put on one zero, their energies agreed within 0.13 meV per atom in nine of ten, but about one magnetic run in fifty ended in another state."}, "notes": ["The moments are spins alone, and a site's is that within a sphere whose radius is about 0.4 of its atom's shortest bond.", "A label such as Ti1 counts that element's sites, in the structure's order.", "Plain r²SCAN's moments in the antiferromagnetic metals that we tested were about right where the measured ones are large, but 1 to 2 μB too high where those are about 2 μB or less. Plain r²SCAN also gives moments, small or large, to many metals that have no magnetic order."], "caution": "Some of these results are doubtful; see the notes after them.", "values": {"magnetic_order": "antiferromagnetic", "kind_of_order_is_decided_in_this_method": false, "net_moment_μB_per_formula_unit": 0.0, "site_moments_μB": {"Ti1": [0.38, -0.38], "Ti2": [0.71, -0.71], "Mn1": [2.24, -2.24], "Mn2": [0.21, -0.21], "Mn3": [1.51, -1.51]}, "list_of_orders": [{"order": "the ground state's order (spins opposed in none of the Mn1–Mn1 pairs at 2.98 Å, none of the Mn1–Mn3 pairs at 3.03 Å and all of the Mn3–Mn3 pairs at 8.94 Å)", "energy_meV_per_magnetic_atom": -1.7}, {"order": "parallel spins on Mn1 and Mn3 with Ti2 opposed", "energy_meV_per_magnetic_atom": 0}, {"order": "spins opposed in none of the Mn1–Mn1 pairs at 2.98 Å, half of the Mn1–Mn3 pairs at 3.03 Å and all of the Mn3–Mn3 pairs at 8.94 Å", "energy_meV_per_magnetic_atom": 40}, {"order": "spins opposed in all of the Mn1–Mn1 pairs at 2.98 Å, none of the Mn1–Mn3 pairs at 3.03 Å and none of the Mn3–Mn3 pairs at 8.94 Å (0.4 to 2.3 μB on Mn)", "energy_meV_per_magnetic_atom": 132}]}, "structure": {"cell": {"a": 2.984, "c": 15.004}, "sites": [["Ti", "2g", 0, 0, 0.1975], ["Ti", "2g", 0, 0, 0.3959], ["Mo", "1a", 0, 0, 0], ["Mn", "1d", 0.5, 0.5, 0.5], ["Mn", "2h", 0.5, 0.5, 0.0961], ["Mn", "2h", 0.5, 0.5, 0.2984]], "relaxed_in": "r²SCAN", "starting_structure": "a calculated one from the Alexandria database"}, "ground_state": {"method": "r²SCAN", "program": "dft", "energy_above_hull_meV_per_atom": 58}, "notes_on_the_results": {"notes": ["By their coarse meshes of k-points, the list's energies can be several meV off.", "The magnetic order is undecided, since the lowest states are too close to rank with confidence. One of them has a net moment of 2.5 μB per formula unit, and the values are for another. Spins are parallel out to 8.50 Å, and opposed in 1/5 of the Mn3–Mn3 pairs at 8.95 Å and in none of the Mn1–Mn3 pairs at 8.96 Å. That leaves out the Mn atoms with smaller moments. The spins form (001) layers 3.0 to 9.0 Å apart, three up and three down.", "This is the lowest state found from 34 collinear starts. The list's distances and energies, per magnetic atom, are from rougher runs with fewer k-points, on the structure relaxed from parallel spins. With the two compared states relaxed and with the full k-points, this state lies 0.9 meV per magnetic atom below the state whose large Mn spins are parallel. The list leaves out further states, from +58 up. The atoms that count as magnetic here are 3/5 of the Mn."]}}